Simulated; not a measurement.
{"formula": "Ba2LuSbO6", "space_group": "Fm-3m", "property": "lattice thermal conductivity", "of": {"temperature_K": 300}, "method": {"name": "the phonons' Boltzmann equation with three-phonon, four-phonon and isotope scattering, and wave-like tunnelling between branches, on forces from r²SCAN", "program": "The DFT code, phono3py 4.13 and FourPhonon 1.3, with our own scripts for the force constants", "known_error": "In our test of r²SCAN near 300 K on 44 crystals that are bonded in three dimensions, it lay typically 13% above single crystals' measured values and 50% above polycrystals', and one in ten was off by a factor of 2."}, "notes": ["The crystal is taken as perfectly ordered, and any mixing of its elements on one kind of site, as in a solid solution, would usually lower the conductivity, and greatly if their masses differ widely.", "The conductivity is a mean over directions, for the perfect lattice as it is at 0 K, whether or not that survives to this temperature.", "The force constants were fitted to the forces in 52 randomly displaced supercells, with Born charges found by perturbation theory with r²SCAN.", "The strongest bonds set the cubic forces' share, which says little of a loosely held atom.", "The carriers' medians are weighted by the heat that each mode carries, and that of the free path needn't be the product of the other two. These medians follow whichever modes still carry the heat, so more scattering can raise them.", "Branches are counted from the lowest at each wavevector.", "The phonons' mesh has 729 wavevectors, and a listed mode's share of the heat is that of all its equivalent wavevectors together. The modes nearest Γ also stand for the longer waves that the mesh misses, so their shares, and those of the lowest frequencies, depend on the mesh. The four-phonon rates are sampled at random, so the lifetime and share of a mode that is scattered mostly that way can be far off.", "Tunnelling between branches is in the conductivity, and is left out of the shares of the heat and of the medians.", "Wavevectors q are in the reciprocal axes of the conventional cell.", "The values leave out spin–orbit coupling.", "The remaining notes are on the crystal's structure and ground state.", "The gap in r²SCAN is typically 20 to 30% too narrow, by our tests."], "caution": "The crystal's structure or ground state is in some doubt; see the notes after the results.", "values": {"conductivity_W_per_m_K": 5.7, "isotopically_pure_conductivity_W_per_m_K": 5.7, "conductivity_in_100_nm_grains_W_per_m_K": 4.3, "frequency_below_which_heat_is_carried_in_100_nm_grains_cm-1": {"50%": 119, "90%": 214}, "percent_of_heat_by_the_lowest_three_branches_in_100_nm_grains": 40, "lattice_thermal_diffusivity_mm2_per_s": 2.4, "isochoric_heat_capacity_MJ_per_m3_K": 2.33, "heat_carriers": {"median_free_path_nm": 13, "median_speed_km_per_s": 2.8, "median_lifetime_ps": 5.6, "percent_of_heat_capacity_that_carries_half_the_heat": 2.8}, "frequency_below_which_heat_is_carried_cm-1": {"50%": 82, "90%": 181}, "percent_of_heat_by_frequency_cm-1": {"0 to 50": 29, "50 to 100": 26, "100 to 150": 28, "150 to 200": 9, "200 to 250": 2, "250 to 300": 2, "over 300": 4}, "percent_of_heat_by_branch": {"1": 16, "2": 16, "3": 20, "4": 1, "5": 1, "6": 2, "7 to 30": 44}, "modes_that_carry_the_most_heat": [{"branch": 3, "at": "q = (1/9, 1/9, 1/9)", "equivalent_wavevectors": 8, "frequency_cm-1": 44, "speed_km_per_s": 5.6, "lifetime_ps": 30, "percent_of_heat": 9.9}, {"branch": 3, "at": "q = (2/9, 0, 0)", "equivalent_wavevectors": 6, "frequency_cm-1": 53, "speed_km_per_s": 5.6, "lifetime_ps": 22, "percent_of_heat": 5.0}, {"branch": 2, "at": "q = (1/9, 1/9, 1/9)", "equivalent_wavevectors": 8, "frequency_cm-1": 27, "speed_km_per_s": 3.4, "lifetime_ps": 30, "percent_of_heat": 3.6}, {"branch": 1, "at": "q = (1/9, 1/9, 1/9)", "equivalent_wavevectors": 8, "frequency_cm-1": 27, "speed_km_per_s": 3.4, "lifetime_ps": 30, "percent_of_heat": 3.6}, {"branch": 3, "at": "q = (2/9, 2/9, 0)", "equivalent_wavevectors": 12, "frequency_cm-1": 71, "speed_km_per_s": 5.0, "lifetime_ps": 10, "percent_of_heat": 3.0}, {"branch": 2, "at": "q = (1/3, 1/9, 1/9)", "equivalent_wavevectors": 24, "frequency_cm-1": 48, "speed_km_per_s": 2.8, "lifetime_ps": 13, "percent_of_heat": 2.4}, {"branch": 1, "at": "q = (1/3, 1/9, 1/9)", "equivalent_wavevectors": 24, "frequency_cm-1": 47, "speed_km_per_s": 2.8, "lifetime_ps": 12, "percent_of_heat": 2.2}, {"branch": 1, "at": "q = (2/9, 0, 0)", "equivalent_wavevectors": 6, "frequency_cm-1": 29, "speed_km_per_s": 3.1, "lifetime_ps": 29, "percent_of_heat": 2.1}], "heat_capacity_weighted_anharmonic_linewidth_percent_of_frequency": 1.9, "cubic_forces_at_classical_thermal_displacements_percent_of_harmonic": 14, "four_phonon_percent_of_heat_carrying_phonons_scattering": 17, "tunnelling_percent_of_conductivity": 5}, "structure": {"cell": {"a": 8.365}, "sites": [["Ba", "8c", 0.25, 0.25, 0.25], ["Lu", "4a", 0, 0, 0], ["Sb", "4b", 0.5, 0.5, 0.5], ["O", "24e", 0.2617, 0, 0]], "relaxed_in": "r²SCAN", "starting_structure": "a calculated one from the Materials Project"}, "ground_state": {"method": "r²SCAN", "program": "dft", "energy_above_hull_meV_per_atom": 0, "magnetic_order": "none"}, "notes_on_the_results": {"notes": ["The conductivity would be 27% higher without four-phonon scattering, and 2% lower in the relaxation-time approximation.", "Our own correction for the longest sound waves, which phono3py's mesh samples poorly, gives 12% of the conductivity.", "The grains' walls are taken to scatter every phonon. The conductivity in grains includes 0.27 W/(m K) of tunnelling, which was calculated again with the walls' scattering added to the modes' widths.", "Tunnelling isn't calculated again for the mean values without four-phonon scattering and with one isotope of each element, but is held at 0.27 W/(m K).", "By the fitted force constants, the lowest optical mode at Γ is 63 cm⁻¹, with 100% of its kinetic energy on O; and the lowest mode of the waves that double the cell, at L, is 83 cm⁻¹, moving the atoms mostly across the wavevector, with 78% of its kinetic energy on Ba and 20% on Lu. A mode can be low because its atoms are heavy, so these shares needn't show which atom is held most loosely.", "A separate calculation of its harmonic spectrum, by frozen waves, found no imaginary mode at its own wavevectors.", "The remaining notes are on the crystal's structure and ground state.", "Learned potentials relaxed some other structures of this formula and put them higher, and DFT didn't calculate them, so one may still be lower."]}, "run_times": {"this_property": ["Drawing of randomly displaced supercells: 1 s on 4 vCPUs (AMD EPYC).", "r²SCAN single point, 48 runs: from 10 s (30 atoms, 4 k-points) to 25 s (50 atoms, 4 k-points) on 4 vCPUs (AMD EPYC), summing to 15 min.", "r²SCAN single point, 8 runs (50 atoms): from 11 s to 14 s (both of those: 2×2×2 k-mesh) on 16 vCPUs (AMD EPYC), summing to 98 s.", "r²SCAN DFPT permittivity and Born charges with their ground state (10 atoms, 4×4×4 k-mesh, further k-points of its own for the field's response): 15 s on 4 vCPUs (AMD EPYC).", "phono3py and FourPhonon, phonon Boltzmann transport with three-phonon scattering and randomly sampled four-phonon processes, after a fit of force constants to given forces (10 atoms, 729 three-phonon q-points): 76 s on 16 vCPUs (AMD EPYC).", "Together these used 1.8 vCPU-hours."]}}